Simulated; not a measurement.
{"formula": "Sb2Te5", "space_group": "C2/m", "property": "surface energy and band edges", "of": {"face": "(2 0 -1)", "termination": "Te, with Te at 0.28 Å and Sb at 1.62 Å beneath it as cut"}, "method": {"name": "r²SCAN+rVV10 on a slab, with HSE06 for the band edges that are marked so", "program": "dft", "known_error": "In our tests on ten faces, ionisation energies were on average 0.4 eV off in HSE06 and 0.8 in r²SCAN, and up to 1.1 and 1.7 too low (MgO), and seven faces' affinities 0.3 and 0.4 eV off on average, and up to 0.9 and 1.2; the surface energy is untested."}, "notes": ["Layers, chains or molecules can stay where the learned potential left them, with forces under the limit, so the outer atoms' moves are unsure.", "The cut breaks no bond between nearest neighbours.", "The slab is bare and stoichiometric. A learned potential (PET-OMat) chose its cut and starting positions, from which r²SCAN+rVV10 relaxed it, with its middle held. A reconstruction may have been missed.", "The remaining notes are on the crystal's structure and ground state.", "Without spin–orbit coupling, a narrow gap in r²SCAN+rVV10 of a compound of Sb, Te, Hg or Tl can be too wide as well as too narrow.", "With spin–orbit coupling a gap in r²SCAN+rVV10 is usually too narrow, so it needn't be nearer the real one than the gap without."], "structure": {"cell": {"a": 15.301, "b": 4.145, "c": 9.238, "beta": 110.61}, "sites": [["Sb", "4i", 0.3756, 0, 0.6731], ["Te", "2a", 0, 0, 0], ["Te", "4i", 0.1339, 0, 0.5429], ["Te", "4i", 0.4239, 0, 0.1633]], "relaxed_in": "r²SCAN+rVV10", "starting_structure": "a calculated one from the Open Quantum Materials Database", "slab": {"atoms": 21, "thickness_A": 20.5, "surface_cell": {"a": 4.15, "b": 9.92, "gamma": 77.9}}}, "values": {"surface_energy_J_per_m2": 0.12, "ionisation_energy_eV": 4.82, "electron_affinity_eV": 4.41, "ionisation_energy_hse06_eV": 4.91, "electron_affinity_hse06_eV": 4.27, "gap_at_face_eV": 0.41, "tensile_surface_stress_averaged_over_directions_N_per_m": 0.0, "outer_atoms_move_out_from_slab_middle_A": {"Te": -0.03}}, "ground_state": {"method": "r²SCAN+rVV10", "program": "dft", "energy_above_hull_meV_per_atom": 109, "magnetic_order": "none"}, "notes_on_the_results": {"notes": ["The values leave out spin–orbit coupling, which takes the crystal's gap from 0.41 to 0.29 eV, and can move both band edges."]}, "run_times": {"this_property": ["The learned potential PET-OMat, first guess at the structure, which DFT may not use (7 atoms): 9 s on 4 vCPUs (AMD EPYC).", "The learned potential PET-OMat, screening and relaxations of candidate slabs, 3 runs (at most 128 atoms): from 23 s (1 face) to 3.5 min (16 faces) on 16 vCPUs (AMD EPYC), summing to 4.4 min.", "r²SCAN+rVV10 relaxation in a fixed cell, 4 runs (18 k-points, cell with vacuum): from 20 s (21 atoms, 2 steps) to 80 s (14 atoms, 19 steps) on 16 vCPUs (AMD EPYC), summing to 2.8 min.", "r²SCAN+rVV10 single point, 5 runs: from 19 s (7 atoms, 105 k-points) to 35 s (14 atoms, 21 k-points, cell with vacuum) on 4 vCPUs (AMD EPYC), summing to 2.0 min.", "r²SCAN+rVV10 single point, 3 runs (cell with vacuum): from 13 s (14 atoms, 28 k-points) to 18 s (21 atoms, 21 k-points) on 16 vCPUs (AMD EPYC), summing to 46 s.", "r²SCAN+rVV10 single point with band energies (21 atoms, 21 k-points, bands at 24 k-points, cell with vacuum): 33 s on 16 vCPUs (AMD EPYC).", "r²SCAN+rVV10 single point with band energies, 2 runs (7 atoms, bands at 1 k-point): 10 s (80 k-points) and 11 s (60 k-points) on 4 vCPUs (AMD EPYC).", "HSE06 single point with band energies (7 atoms, 60 k-points, bands at 5 k-points): 21 s on 16 vCPUs (AMD EPYC).", "HSE06 single point (14 atoms, 8 k-points, cell with vacuum): 35 s on 16 vCPUs (AMD EPYC).", "Together these used 2.7 vCPU-hours.", "These runs were for 3 cuts of its faces together."]}}